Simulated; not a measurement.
{"formula": "Pd6AlGe", "space_group": "P4/mmm", "property": "electric field gradients and quadrupole couplings", "method": {"name": "r²SCAN", "program": "our DFT code", "known_error": "In our tests on 74 crystals, 83 quadrupole couplings of various elements lay typically 10% from the measured ones, and within 25% four times in five, though small ones can be far off."}, "notes": ["The gradients are for atoms at rest. Vzz is the tensor's principal value of largest size. A coupling is the size of eQVzz/h, for the isotope's tabulated quadrupole moment Q (Stone, IAEA, INDC(NDS)-0833, 2021). A site's number counts its element's sites in the structure's order."], "caution": "Some of these results are doubtful; see the notes after them.", "structure": {"cell": {"a": 3.879, "c": 7.786}, "sites": [["Pd", "1a", 0, 0, 0], ["Pd", "1b", 0, 0, 0.5], ["Pd", "4i", 0, 0.5, 0.248], ["Al", "1c", 0.5, 0.5, 0], ["Ge", "1d", 0.5, 0.5, 0.5]], "relaxed_in": "r²SCAN", "starting_structure": "a guess, made by putting other elements into another crystal's structure, and relaxing or resizing it with learned potentials"}, "values": {"sites": {"Pd1": {"Vzz_1e21_V_per_m2": -5.45, "asymmetry": 0.0, "isotope": "105Pd", "quadrupole_coupling_size_MHz": 87.0, "highest_NQR_line_MHz": 26.1}, "Pd2": {"Vzz_1e21_V_per_m2": -6.93, "asymmetry": 0.0, "isotope": "105Pd", "quadrupole_coupling_size_MHz": 111, "highest_NQR_line_MHz": 33.2}, "Pd3": {"Vzz_1e21_V_per_m2": -6.52, "asymmetry": 0.02, "isotope": "105Pd", "quadrupole_coupling_size_MHz": 104, "highest_NQR_line_MHz": 31.2}, "Al": {"Vzz_1e21_V_per_m2": -0.04, "asymmetry": 0.0, "Vzz_axis": "along c", "isotope": "27Al", "quadrupole_coupling_size_MHz": 0.143, "highest_NQR_line_MHz": 0.043}, "Ge": {"Vzz_1e21_V_per_m2": 0.79, "asymmetry": 0.0, "isotope": "73Ge", "quadrupole_coupling_size_MHz": 3.74, "highest_NQR_line_MHz": 0.624}}}, "ground_state": {"method": "r²SCAN", "program": "our DFT code", "energy_above_hull_meV_per_atom": 69, "magnetic_order": "none"}, "notes_on_the_results": {"notes": ["At Al, a coarser mesh of k-points changes the gradient by 16%.", "By Löwdin's projections, Al's p orbital along the axis of Vzz holds 0.68 electrons, and the two across it 0.68 each on average. These counts move charge from anions to cations, so they compare only between sites with like neighbours, and to about 0.03 electron. In our tests an imbalance of under 0.2 electron followed the gradient poorly.", "The gradient at Pd1, Pd2 and Pd3 is what is left of large parts that cancel. In our repeats of gradients over 0.3 × 10²¹ V/m² that passed our other checks, our DFT code's and VASP's sizes differed by over a quarter at 3 of 36 sites of Pd and 12 of 55 of Pt.", "At Pd1, Pd2, Pd3 and Ge, a coarser mesh of k-points may change the gradient by up to a quarter, or by 0.04 × 10²¹ V/m² where it is small."]}, "run_times": {"this_property": ["Our DFT code, r²SCAN single point with electric field gradients (8 atoms, 3,388 k-points): 18 s on 16 vCPUs (AMD EPYC).", "Our DFT code, r²SCAN single point with electric field gradients (8 atoms, 1,536 k-points): 33 s on 4 vCPUs (AMD EPYC).", "Our DFT code, r²SCAN single point (8 atoms, 810 k-points): 27 s on 4 vCPUs (AMD EPYC).", "Together these used 8.8 vCPU-minutes."]}}